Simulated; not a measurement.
{"formula": "C4H4CuN2O4Re", "space_group": "P2_1/c", "property": "spin–orbit splittings at the band edges", "method": {"name": "r²SCAN with spin–orbit coupling", "program": "dft", "known_error": "In our tests on 11 semiconductors with no atom heavier than tellurium, r²SCAN's split-off energies were typically 5% under the measured ones (in Carrier and Wei, arXiv:cond-mat/0403409), while its gaps are usually too narrow, and its spin splittings have had only one test against measurement (Sakano et al., arXiv:1205.3005)."}, "notes": ["The bands, and so the gap, were made self-consistent with spin–orbit coupling, with no atom moved.", "The crystal has an inversion, which with time reversal keeps every level twofold, so no band's spins are split.", "Coordinates of k are in the reciprocal axes of the conventional cell.", "The remaining notes are on the crystal's structure and ground state.", "r²SCAN binds monovalent Cu in oxides too weakly against divalent Cu and the metal, by about 0.1 eV for each Cu atom in our test against measurement. So it makes Cu₂O unstable against CuO and Cu, though the real one is stable.", "r²SCAN+rVV10 puts Cu's and Ag's filled d levels too high, so such a compound's gap is typically 0.6 to 1.1 eV too narrow, and can close."], "structure": {"cell": {"a": 7.785, "b": 11.88, "c": 9.836, "beta": 125.77}, "sites": [["Cu", "4e", 0.0074, 0.0333, 0.1681], ["Re", "4e", 0.0859, 0.2488, 0.4516], ["C", "4e", 0.3484, 0.5753, 0.9563], ["C", "4e", 0.351, 0.0302, 0.8411], ["C", "4e", 0.4379, 0.5555, 0.5826], ["C", "4e", 0.4467, 0.0922, 0.4051], ["O", "4e", 0.0063, 0.6215, 0.527], ["O", "4e", 0.0627, 0.6378, 0.0584], ["O", "4e", 0.065, 0.2475, 0.7666], ["O", "4e", 0.3483, 0.2295, 0.6157], ["N", "4e", 0.2872, 0.5251, 0.4237], ["N", "4e", 0.2921, 0.0172, 0.3597], ["H", "4e", 0.2256, 0.6356, 0.923], ["H", "4e", 0.2307, 0.0538, 0.7125], ["H", "4e", 0.3879, 0.6008, 0.6494], ["H", "4e", 0.4048, 0.1669, 0.3288]], "relaxed_in": "r²SCAN+rVV10", "starting_structure": "a measured one from the Crystallography Open Database"}, "values": {"r²SCAN_gap_without_the_coupling_eV": 1.21, "r²SCAN_gap_with_the_coupling_eV": 1.2, "valence_top_at": "zone-boundary point k = (0.5, 0, 0)", "conduction_bottom_at": "zone-boundary point k = (0.5, 0, 0)", "valence_spin_splitting_meV": 0, "valence_spin_splitting_coefficient_α_eV_Å": 0, "conduction_spin_splitting_meV": 0, "conduction_spin_splitting_coefficient_α_eV_Å": 0}, "ground_state": {"method": "r²SCAN+rVV10", "program": "dft", "energy_above_hull_meV_per_atom": 218, "magnetic_order": "none"}, "notes_on_the_results": {"notes": ["Without the coupling, neither edge is a threefold level that lies clear of the other bands, so no split-off energy is given.", "The remaining notes are on the crystal's structure and ground state.", "Its volume ends 6% smaller than in the measured structure from which it began. The calculation leaves out thermal and zero-point expansion."]}, "run_times": {"this_property": ["r²SCAN single point, 2 runs (64 atoms): 11 s (12 k-points) and 21 s (60 k-points) on 16 vCPUs (AMD EPYC).", "r²SCAN single point with band energies, 3 runs (64 atoms, 12 k-points): from 21 s (bands at 24 k-points) to 33 s (bands at 70 k-points) on 16 vCPUs (AMD EPYC), summing to 79 s.", "r²SCAN+SOC single point with band energies (64 atoms, 12 k-points, with a search for the band edges over many further k-points): 30 s on 16 vCPUs (AMD EPYC).", "Together these used 38 vCPU-minutes."]}}